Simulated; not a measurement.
{"formula": "KTbS2", "space_group": "R-3m", "property": "infrared spectrum", "method": {"name": "r²SCAN+rVV10, from the harmonic vibrations at Γ and the Born charges, with the response to a field in r²SCAN", "program": "our DFT code", "known_error": "In our tests of r²SCAN on 200 measured infrared and Raman lines of 41 crystals, half of the frequencies were within 1.6% and nine in ten within 7%, soft ones worst, but no intensity was compared with a measurement; none of those tests used our PAW files with 4f in the core."}, "notes": ["By symmetry, the optical modes are A1g + Eg, seen in Raman spectra alone; and 2A2u + 2Eu, seen in infrared spectra alone.", "Only a few kinds of bond are examined in naming a mode's motion, so it may also stretch others.", "The lines are at their harmonic, transverse frequencies. Stability away from Γ wasn't calculated. Intensities are areas, averaged over directions and for a mole of the formula as it's written. A relative one has the largest as 100, and is null where symmetry forbids the line. Brackets give the direction of the field that is absorbed. Only the main shares of the kinetic energy are given.", "The remaining notes are on the crystal's structure and ground state.", "Tb is calculated as trivalent, with its 4f electrons held in the core, so their moment and levels are left out. Its PAW file is pslibrary's, regenerated with an added f projector that was set by agreement with VASP.", "The gap in r²SCAN+rVV10 is usually too narrow, but the 4f levels that are left out, above all Pr's and Tb's, can really lie inside a wide gap, and make the real one narrower still."], "values": {"infrared_active_lines": 4, "strongest_line_cm-1": 184, "its_intensity_km_per_mol": 1118, "total_intensity_km_per_mol": 1421, "highest_polar_longitudinal_frequency_cm-1": 302, "lines": [{"frequency_cm-1": 104, "symmetry": "Eu (⊥ c)", "relative_intensity": 1, "raman_active": false, "kinetic_energy": "K 76%, Tb 24%"}, {"frequency_cm-1": 171, "symmetry": "A2u (∥ c)", "relative_intensity": 8, "raman_active": false, "kinetic_energy": "K 85%"}, {"frequency_cm-1": 184, "symmetry": "Eu (⊥ c)", "relative_intensity": 100, "raman_active": false, "kinetic_energy": "S 75%, Tb 16%", "motion": "stretches Tb–S"}, {"frequency_cm-1": 219, "symmetry": "Eg", "relative_intensity": null, "raman_active": true, "kinetic_energy": "S 100%", "motion": "stretches Tb–S"}, {"frequency_cm-1": 243, "symmetry": "A2u (∥ c)", "relative_intensity": 18, "raman_active": false, "kinetic_energy": "S 71%, Tb 29%", "motion": "stretches Tb–S"}, {"frequency_cm-1": 278, "symmetry": "A1g", "relative_intensity": null, "raman_active": true, "kinetic_energy": "S 100%"}]}, "structure": {"cell": {"a": 4.037, "c": 21.801}, "sites": [["K", "3a", 0, 0, 0], ["Tb", "3b", 0, 0, 0.5], ["S", "6c", 0, 0, 0.2351]], "relaxed_in": "r²SCAN+rVV10", "starting_structure": "a measured one from the Crystallography Open Database"}, "ground_state": {"method": "r²SCAN+rVV10", "program": "our DFT code", "energy_above_hull_meV_per_atom": 0, "magnetic_order_without_4f_moments": "none"}, "notes_on_the_results": {"notes": ["The Born charges, as means over directions and each element's atoms, are 1.23 for K, 3.51 for Tb and −2.37 for S. A line's dipole needn't follow from the mean Born charges, since their principal values run from 1.00 to 1.67 for K, from 1.93 to 4.30 for Tb and from −2.65 to −1.80 for S."]}, "run_times": {"this_property": ["Our DFT code, r²SCAN+rVV10 finite-difference Γ-point phonons with their ground state (4 atoms, 108 k-points): 2.9 min on 4 vCPUs (AMD EPYC).", "Our DFT code, r²SCAN DFPT permittivity and Born charges with their ground state (4 atoms, 108 k-points, 256-point k-mesh for the field's response in a reduced basis, 400-point k-mesh for the sum of the electric susceptibility): 77 s on 4 vCPUs (AMD EPYC).", "Together these used 17 vCPU-minutes."]}}